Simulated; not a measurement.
{"formula": "K4P21I", "space_group": "Cmcm", "property": "electric field gradients and quadrupole couplings", "method": {"name": "r²SCAN+rVV10", "program": "dft", "known_error": "In our tests on 74 crystals, 83 quadrupole couplings of various elements lay typically 10% from the measured ones, and within 25% four times in five, though small ones can be far off."}, "notes": ["The gradients are for atoms at rest. Vzz is the tensor's principal value of largest size. A coupling is the size of eQVzz/h, for the isotope's tabulated quadrupole moment Q (Stone, IAEA, INDC(NDS)-0833, 2021). A site's number counts its element's sites in the structure's order.", "Spin–orbit coupling is left out, which can move the gradients at and beside I. In our tests it moved some heavy elements' by next to nothing, and Bi's in Bi₂Se₃ by over half.", "The remaining notes are on the crystal's structure and ground state.", "The gap in r²SCAN+rVV10 is typically 20 to 30% too narrow, by our tests."], "caution": "Some of these results are doubtful; see the notes after them.", "values": {"sites": {"K1": {"Vzz_1e21_V_per_m2": -0.78, "asymmetry": 0.68, "isotope": "39K", "quadrupole_coupling_size_MHz": 1.14, "highest_NQR_line_MHz": 0.612}, "K2": {"Vzz_1e21_V_per_m2": -1.38, "asymmetry": 0.95, "isotope": "39K", "quadrupole_coupling_size_MHz": 2.02, "highest_NQR_line_MHz": 1.15}, "P1": {"Vzz_1e21_V_per_m2": 11.3, "asymmetry": 0.86}, "P2": {"Vzz_1e21_V_per_m2": -9.9, "asymmetry": 0.01}, "P3": {"Vzz_1e21_V_per_m2": -11.5, "asymmetry": 0.25}, "P4": {"Vzz_1e21_V_per_m2": -10.7, "asymmetry": 0.03}, "P5": {"Vzz_1e21_V_per_m2": 11.2, "asymmetry": 0.9}, "P6": {"Vzz_1e21_V_per_m2": -9.65, "asymmetry": 0.33}, "P7": {"Vzz_1e21_V_per_m2": -9.78, "asymmetry": 0.14}, "P8": {"Vzz_1e21_V_per_m2": -8.26, "asymmetry": 0.15}, "I": {"Vzz_1e21_V_per_m2": -5.64, "asymmetry": 0.96, "Vzz_axis": "along c", "isotope": "127I", "quadrupole_coupling_size_MHz": 93.7, "highest_NQR_line_MHz": 25.0}}}, "structure": {"cell": {"a": 21.839, "b": 12.762, "c": 9.739}, "sites": [["K", "8e", 0.1209, 0, 0], ["K", "8g", 0.0866, 0.3347, 0.25], ["P", "4c", 0, 0.5352, 0.25], ["P", "8f", 0, 0.3543, 0.5843], ["P", "8g", 0.1749, 0.5495, 0.25], ["P", "8g", 0.2193, 0.2261, 0.25], ["P", "8g", 0.227, 0.0582, 0.25], ["P", "16h", 0.0745, 0.2423, 0.6337], ["P", "16h", 0.1509, 0.3433, 0.5743], ["P", "16h", 0.2208, 0.2172, 0.583], ["I", "4c", 0, 0.0939, 0.25]], "relaxed_in": "r²SCAN+rVV10", "starting_structure": "a measured one from the Crystallography Open Database"}, "ground_state": {"method": "r²SCAN+rVV10", "program": "dft", "energy_above_hull_meV_per_atom": 0, "magnetic_order": "none"}, "notes_on_the_results": {"notes": ["By Löwdin's projections, I's p orbital along the axis of Vzz holds 1.92 electrons, and the two across it 1.90 each on average. These counts move charge from anions to cations, so they compare only between sites with like neighbours, and to about 0.03 electron. In our tests an imbalance of under 0.2 electron followed the gradient poorly.", "Where the asymmetry is near 1, Vzz's sign and axis say little."]}, "run_times": {"this_property": ["r²SCAN+rVV10 single point with electric field gradients (52 atoms, 36 k-points): 35 s on 16 vCPUs (AMD EPYC).", "r²SCAN+rVV10 single point (52 atoms, 36 k-points): 59 s on 16 vCPUs (AMD EPYC).", "Together these used 25 vCPU-minutes."]}}